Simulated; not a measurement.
{"formula": "C14H4N2O8Pb2", "space_group": "C2/c", "property": "relaxed structure and formation energy", "method": {"name": "r²SCAN+rVV10", "program": "dft", "known_error": "On molecular and organic crystals with hydrogen in our tests, none with a Hubbard U, it put 14 formation energies 0.1 eV per atom below their measured enthalpies, and made volumes 5% too small, on average. Its competing phases and elements may have used any of our builds. Put on one zero, their energies agreed within 0.13 meV per atom in nine of ten, but about one magnetic run in fifty ended in another state."}, "notes": ["The values with spin–orbit coupling rest on a further run, with no atom moved. All the others leave it out. In our tests on four compounds of Pb, formation energies lay 0.12 eV per atom below measured enthalpies on average without the coupling, and 0.03 below with it.", "The hull is built from a list of measured and predicted phases of these elements, in the same method. Most of those were relaxed by a learned potential and then loosely by DFT, which in a few left the potential's cell as it was.", "Without spin–orbit coupling, which lowers free atoms of Tl, Pb, Bi and Po, the cohesive energy is too high.", "An organic compound can lie far above the hull and still keep, since its bonds change only over high barriers.", "The groups are judged by their atoms' distances, and leave out bonds to metals.", "A label such as C1 counts that element's sites, in the structure's order.", "The formation energy is relative to fcc Pb, graphite, O₂ molecules, N₂ molecules and H₂ molecules.", "Our list of phases has no other structure of this formula, so none was compared.", "The gap in r²SCAN+rVV10 is typically 20 to 30% too narrow, by our tests."], "structure": {"cell": {"a": 19.3, "b": 5.425, "c": 13.92, "beta": 105.36}, "sites": [["Pb", "8f", 0.2076, 0.1028, 0.3662], ["C", "8f", 0.0276, 0.4542, 0.0439], ["C", "8f", 0.042, 0.4236, 0.6355], ["C", "8f", 0.0691, 0.2463, 0.0378], ["C", "8f", 0.0939, 0.4832, 0.2163], ["C", "8f", 0.1173, 0.3801, 0.814], ["C", "8f", 0.1196, 0.1652, 0.1225], ["C", "8f", 0.1683, 0.0487, 0.6191], ["O", "8f", 0.0933, 0.1658, 0.8161], ["O", "8f", 0.1621, 0.485, 0.8849], ["O", "8f", 0.1658, 0.1453, 0.537], ["O", "8f", 0.2108, 0.1163, 0.7013], ["N", "8f", 0.1303, 0.2785, 0.2101], ["H", "8f", 0.0148, 0.2564, 0.6469], ["H", "8f", 0.0654, 0.1488, 0.9688]], "relaxed_in": "r²SCAN+rVV10", "before_relaxation": {"source": "a measured one from the Crystallography Open Database", "space_group": "C2/c", "cell": {"a": 19.696, "b": 5.392, "c": 14.209, "beta": 105.2}, "sites": [["Pb", "8f", 0.2051, 0.1172, 0.3591], ["C", "8f", 0.0284, 0.4579, 0.0443], ["C", "8f", 0.0415, 0.4206, 0.6327], ["C", "8f", 0.0714, 0.2534, 0.0376], ["C", "8f", 0.0931, 0.4921, 0.2106], ["C", "8f", 0.1137, 0.375, 0.8088], ["C", "8f", 0.1209, 0.1746, 0.1193], ["C", "8f", 0.1707, 0.0381, 0.6163], ["O", "8f", 0.0912, 0.1576, 0.8104], ["O", "8f", 0.156, 0.4836, 0.8784], ["O", "8f", 0.1703, 0.1324, 0.5378], ["O", "8f", 0.2126, 0.0997, 0.698], ["N", "8f", 0.1314, 0.2881, 0.2057], ["H", "8f", 0.0157, 0.2806, 0.6396], ["H", "8f", 0.0664, 0.1725, 0.9783]]}}, "values": {"formation_energy_eV_per_atom": -0.562, "energy_above_hull_meV_per_atom": 177, "cohesive_energy_eV_per_atom": 5.76, "band_gap_eV": 2.27, "gap_is_direct": false, "least_direct_gap_eV": 2.41, "density_g_per_cm3": 3.51, "volume_Å3_per_atom": 11.71, "magnetic_order": "none", "formation_energy_with_spin_orbit_eV_per_atom": -0.541, "band_gap_with_spin_orbit_eV": 2.24, "least_direct_gap_with_spin_orbit_eV": 2.39, "covalent_groups_of_non_metals_per_formula_unit": {"C14H4N2O8": 1}, "dimensions_of_bonding": 3, "is_polar": false, "nearest_neighbours_Å": {"C–H": 1.08, "C–O": 1.25, "C–N": 1.33, "C–C": 1.39, "Pb–O": 2.44}, "neighbours": {"Pb": "6 O at 2.44 to 2.81 Å and 1 N at 2.48 Å [1 more O at 3.34 Å]", "C1": "3 C (2 at 1.40 and 1 at 1.48 Å)", "C2 and C3": "1 H at 1.08 Å and 2 C at 1.39 to 1.40 Å (C–C–C 119 to 120°)", "C4 and C6": "1 N at 1.33 Å and 2 C at 1.39 to 1.51 Å", "C5 and C7": "2 O at 1.25 to 1.27 Å (124 to 125° apart) and 1 C at 1.50 to 1.51 Å", "O1 and O2": "1 C at 1.25 to 1.26 Å and 1 Pb at 2.44 to 2.58 Å (C–O–Pb 104 to 121°)", "O3 and O4": "1 C at 1.25 to 1.27 Å and 2 Pb at 2.54 to 2.81 Å", "N": "2 C at 1.33 Å (119° apart) and 1 Pb at 2.48 Å", "H1 and H2": "1 C at 1.08 Å"}, "shortest_distances_of_other_pairs_Å": {"Pb–C": 3.02, "Pb–Pb": 3.98}, "lowest_mixture_of_other_formulas": [{"formula": "C", "share_of_atoms": 0.375}, {"formula": "PbCO3", "space_group": "Pnma", "share_of_atoms": 0.333, "formation_energy_eV_per_atom": -1.531, "structure_is_from": "the Materials Project"}, {"formula": "NH4HCO3", "space_group": "Pccn", "share_of_atoms": 0.167, "formation_energy_eV_per_atom": -0.965, "structure_is_from": "the Materials Project"}, {"formula": "NH4CH2O2N", "space_group": "Ibam", "share_of_atoms": 0.092, "formation_energy_eV_per_atom": -0.731, "structure_is_from": "the Materials Project"}, {"formula": "N2", "space_group": "P4_2/mnm", "share_of_atoms": 0.033, "formation_energy_eV_per_atom": -0.047, "structure_is_from": "the Materials Project"}], "energy_above_that_mixture_meV_per_atom": 177}, "measured": ["Measured at 298 K: a = 19.696 Å, b = 5.392 Å, c = 14.209 Å and β = 105.20° (Zhou et al., Acta Crystallographica C, 2010; COD 2017502). The relaxed volume is 3.5% smaller. In the measured cell, the relaxed fractional coordinates put every atom but H within 0.14 Å of its measured place, and every H within 0.19 Å. A measured place of H is often rough, above all where it was found with X-rays, which hardly see H and put it too near the atom that it is bonded to."], "notes_on_the_results": {"notes": ["DFT reaches this structure both by itself and after a learned potential has taken the relaxation's first steps. No distortion of lower symmetry was looked for, except any that an order of spins or orbitals brings, so the crystal may be unstable against one.", "Through its 6 O and 1 N, Pb shares an edge with 1 Pb, and corners with 2 Pb. That count leaves out C.", "No moments survive from a start with parallel spins.", "The band gap is indirect, from Γ to the zone-boundary point k = (0.5, 0.5, 0). The least direct gap lies at the zone-boundary point k = (0.5, 0.5, 0). Here k is in the reciprocal axes of the conventional cell."]}, "run_times": {"relaxation_and_ground_state": ["The learned potential PET-MAD, first guess at the structure, which DFT may not use (60 atoms): 34 s on 4 vCPUs (AMD EPYC).", "r²SCAN+rVV10 single point, 3 runs (60 atoms): from 12 s (10 k-points) to 21 s (25 k-points, spin-polarised) on 16 vCPUs (AMD EPYC), summing to 50 s.", "r²SCAN+rVV10 relaxation, 3 runs (60 atoms): from 26 s (10 k-points, 10 steps) to 40 s (25 k-points, 11 steps) on 16 vCPUs (AMD EPYC), summing to 92 s.", "r²SCAN+rVV10 single point with band energies, 2 runs (60 atoms, 25 k-points): 18 s (bands at 22 k-points) and 26 s (bands at 49 k-points) on 16 vCPUs (AMD EPYC).", "r²SCAN+rVV10+SOC single point with band energies (60 atoms, 10 k-points, bands at 12 k-points): 32 s on 16 vCPUs (AMD EPYC).", "Together these used 60 vCPU-minutes."]}}